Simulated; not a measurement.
{"step": "CH2CHCHCH2* → CH2CHCHCH* + H*", "face": "tetragonal MoSi₂(112)", "about": "Part of a network of reactions for the thermal atomic layer deposition of MoSi2 on itself. The slab was cut from the crystal at rev-vdW-DF2's lattice (a = 3.215, c = 7.867 Å), and is 8.3 Å thick, with its lowest 57% of atoms held and Si outermost. In rev-vdW-DF2 it had the lowest surface energy of 19 endings of 9 low-index faces that aren't polar, each in its smallest cell, at chemical potentials midway between those of the film's equilibria with its two neighbouring solids. In rev-vdW-DF2's tests of this slab with Cl, CO and an adatom, a finer k-mesh than the energies' moved an energy of adsorption by up to 0.02 eV (1.8%), a wider cell (where the site was the same) by 0.03 eV (2.3%), and more held layers by 0.09 eV (7.4%), where the percentages are of those energies' mean size. Its outer atoms shift off their symmetric places, in patterns that lie within 0.02 eV a cell of one another. The film is taken to be this form of the crystal, though it may grow in another, or be amorphous.", "method": "Plane-wave PAW DFT in our DFT code. rev-vdW-DF2 made the structures and vibrations, from starts that learned potentials proposed, and r²SCAN+rVV10, optB88-vdW and RPBE are single points on those structures. optB88-vdW is close kin to rev-vdW-DF2, so their agreement shows little, and RPBE has no dispersion, so it binds large fragments too weakly. A star marks what is adsorbed. Each fragment is alone in its cell on a clean face, where a film that grows is crowded and rough. Energies are electronic, with no zero-point energy unless they say so. The slab is Mo24Si60, with its lowest 48 atoms held, in a cell of 1.24 nm² by 25 Å, with a dipole correction. Its k-mesh is 2×2 shifted for structures and 3×3 for energies, which are extrapolated from a Gaussian smearing of 0.2 eV. Each energy had a search for lower electronic states. rev-vdW-DF2's also tested for a magnet, and the other methods have spin only where it found one. Wavenumbers are with the slab held still, so by the reduced mass the stretch of a bond to one of its atoms is too low, by up to about half where that atom is much the lighter. Reactants and products are each at their lowest found, and apart, from runs that aren't among those timed here. Free molecules and solids were relaxed in rev-vdW-DF2 too, in cells and meshes of their own, and each method has one cutoff for them and the slab. Atoms count as bonded within 1.22 times the sum of their covalent radii plus 0.1 Å, and hollows of different stacking aren't told apart.", "search": "The learned potential PET-MAD began 18 scans and 40 guesses with the bonds half made, and refined the lowest, which it also tried at 24 other places. Another learned potential climbed from 32 copies of the lowest tops. DFT tried 2 of the lowest paths, and a lower one may exist. Moves between sites and conformers are taken to be faster than the step. One calculator jumped between all these structures, which is the likely cause of any warning on its trajectory's energy.", "known_errors": ["Against 15 barriers of small molecules on Ru, Rh, Ir and NiAl, derived from measurements (three are those of functionals that match molecular beams, one of them RPBE), the mean absolute error was 0.41 eV (46% of the mean size) in rev-vdW-DF2, 0.50 (55%) in r²SCAN+rVV10, 0.35 (39%) in optB88-vdW and 0.16 (18%) in RPBE. On average rev-vdW-DF2 put the 7 from the gas 0.56 eV (77%) too low, the 5 splittings on the surface 0.29 eV (31%) too low and the 3 recombinations 0.28 eV (22%) too high. In rev-vdW-DF2, 29 differences between them of over 0.2 eV (0.87 on average) were 58% off, and 86% had the right sign. So rev-vdW-DF2 missed our pass mark (0.2 eV and 25%, with differences under 50% off and 85% right in sign). RPBE met it. Trends between faces are barely tested. No measured case had a halogen, a precursor or a large ligand, or was on Mo or a silicide.", "A random 162 steps were searched again on PET-MAD alone, about three times as hard and from another seed. In rev-vdW-DF2 its top was over 0.1 eV lower (about 14% of a typical barrier) in 24, and that much higher in 11. Only 10 of the lower ones were converged saddles that lead to the products, and those were at most 0.5 eV lower.", "As a test of the program alone, VASP made r²SCAN+rVV10 single points on the same structures for 1099 steps of smaller fragments without spin. Its barriers differed from our DFT code's by a mean 0.004 eV (0.6% of their mean size), and by at most 0.03."], "outcome": "The top is a saddle that was converged on DFT's forces, with a negative curvature along its mode. DFT relaxations from its two sides gave the structures before and after it. Those could stop at 0.05 eV/Å, so either may be a shelf and no true minimum.", "top_above_the_reactants_eV": {"rev-vdW-DF2": 1.57, "r²SCAN+rVV10": 1.59, "optB88-vdW": 1.68, "RPBE": 1.78, "range": "0.21 eV, 13% of their mean size (0.11 eV without RPBE)"}, "top_above_the_free_molecule_eV": {"rev-vdW-DF2": -0.69, "r²SCAN+rVV10": -0.89, "optB88-vdW": -0.59, "RPBE": 0.34, "range": "1.23 eV, 196% of their mean size (0.30 eV without RPBE)", "signs": "differ, but only by RPBE's"}, "reaction_energy_eV": {"rev-vdW-DF2": 0.26, "r²SCAN+rVV10": 0.19, "optB88-vdW": 0.27, "RPBE": 0.41, "range": "0.22 eV, 78% of their mean size (0.08 eV without RPBE)", "signs": "agree"}, "rates": {"about": "By transition-state theory, at kT/h over the highest in free energy of the top and the two sides, with no tunnelling, diffusion or count of equivalent paths. Where two fragments meet, a constant is per site, and is to be multiplied by both coverages. The adsorbate's atoms vibrate harmonically on a rigid slab, with imaginary modes and those under 50 cm⁻¹ raised to that, which understates the entropy of what is loosely bound.", "°C": [200, 300, 400], "forward": {"rev-vdW-DF2_zero_point_change_to_the_top_eV": -0.22, "rev-vdW-DF2_prefactor_over_the_top_at_300_°C_per_s": "3.2e+12", "log10_rate_constant_per_s": {"rev-vdW-DF2": [-2.0, 0.6, 2.4], "r²SCAN+rVV10": [-2.2, 0.4, 2.3], "optB88-vdW": [-3.2, -0.4, 1.6], "RPBE": [-4.2, -1.2, 0.9], "range": [2.2, 1.8, 1.5], "range_without_RPBE": [1.2, 1.0, 0.8]}}, "backward": {"rev-vdW-DF2_zero_point_change_to_the_top_eV": -0.1, "rev-vdW-DF2_prefactor_over_the_top_at_300_°C_per_s": "4.5e+12", "log10_rate_constant_per_s": {"rev-vdW-DF2": [-0.4, 1.9, 3.5], "r²SCAN+rVV10": [-1.3, 1.2, 2.9], "optB88-vdW": [-1.4, 1.1, 2.8], "RPBE": [-1.0, 1.4, 3.1], "range": [1.0, 0.8, 0.7], "range_without_RPBE": [1.0, 0.8, 0.7]}}, "from_the_gas": {"about": "Of an ideal gas that is trapped at every collision, and then either leaves or takes this step, on 15 sites a nm².", "collisions_per_site_and_s_at_10_Pa": [11000.0, 10000.0, 9200.0], "log10_chance_per_collision": {"rev-vdW-DF2": [0.0, 0.0, -0.1], "r²SCAN+rVV10": [0.0, 0.0, 0.0], "optB88-vdW": [0.0, -0.1, -0.4], "RPBE": [-8.0, -7.5, -7.2], "range": [8.0, 7.5, 7.2], "range_without_RPBE": [0.0, 0.1, 0.4]}}}, "in_rev-vdW-DF2": {"apart": {"CH2CHCHCH2*": "C to 1 Si (×2)", "CH2CHCHCH*": "C to 1 Mo and 1 Si; C to 1 Si", "H*": "H to 1 Si"}, "along_the_path": {"before": {"eV_against_the_top_on_the_structures_mesh": -1.59, "parting_C1–H2_Å": 1.1, "bonded": "C to 1 Si (×2)"}, "top": {"eV_against_the_top_on_the_structures_mesh": 0.0, "parting_C1–H2_Å": 1.5, "bonded": "C to 1 Si (×3); H to 1 Mo"}, "after": {"eV_against_the_top_on_the_structures_mesh": -0.63, "parting_C1–H2_Å": 2.8, "bonded": "C to 1 Si (×3); H to 1 Mo and 1 Si"}}, "at_the_top": {"bonds_to_the_slab_Å": {"C1–Si(s)": [1.92], "H2–Mo(s)": [2.0], "C6–Si(s)": [2.14], "C8–Si(s)": [1.92]}, "own_bonds_Å": {"C1–C4": 1.38, "C4–C6": 1.45, "C6–C8": 1.52}, "bader_charge_e": -1.64, "bader_charges_e": {"C1": -0.7, "C4": -0.01, "C6": -0.38, "C8": -0.62}, "work_function_eV": {"clean": 4.58, "with_it": 4.17}, "d_band_centre_of_the_bonded_atoms_when_clean_eV": -0.28, "largest_move_of_a_slab_atom_Å": 0.68, "wavenumbers_cm-1": "901i 142 185 223 286 331 422 448 554 585 626 721 769 856 887 958 987 1059 1076 1093 1188 1263 1302 1382 1454 2897 2929 2987 3015 3036", "structure_Å": "C1 0.00 0.00 1.85; H2 -0.66 -0.83 0.79; H3 -0.80 0.30 2.53; C4 0.96 -0.90 2.28; H5 0.82 -1.46 3.21; C6 2.02 -1.29 1.38; H7 2.50 -0.40 0.94; C8 3.06 -2.33 1.80; H9 3.81 -1.89 2.48; H10 2.59 -3.20 2.28; Si(s) 0.15 0.92 0.17; Mo(s) -1.19 -1.09 -1.12; Si(s) 1.09 -2.05 -0.39; Si(s) 3.84 -2.85 0.12"}}, "notes": ["No barrier was sought between the gas and its adsorbed state."], "run_times": ["a search for a fragment's poses with the learned potential PET-MAD (94 atoms): 962 s on 16 vCPUs (Intel Xeon).", "a search for a step's saddles with the learned potential PET-MAD (94 atoms): 1,641 s on 16 vCPUs (AMD EPYC).", "rev-vdW-DF2 search for a saddle and its ends in our DFT code, with the learned potential PET-MAD choosing the steps (94 atoms): 795 s on 16 vCPUs (Intel Xeon).", "rev-vdW-DF2 relaxation of a slab in our DFT code (84 atoms): 23 s on 16 vCPUs (AMD EPYC).", "rev-vdW-DF2 single point on a slab in our DFT code, with a search for lower electronic states, 3 runs (84 to 94 atoms): 16 to 232 s each on 16 vCPUs (AMD EPYC).", "r²SCAN+rVV10 single point on a slab in our DFT code, with a search for lower electronic states, 2 runs (84 to 94 atoms): 92 to 164 s each on 16 vCPUs (AMD EPYC, Intel Xeon).", "optB88-vdW single point on a slab in our DFT code, with a search for lower electronic states, 2 runs (84 to 94 atoms): 29 to 116 s each on 16 vCPUs (AMD EPYC).", "RPBE single point on a slab in our DFT code, with a search for lower electronic states, 2 runs (84 to 94 atoms): 41 to 139 s each on 16 vCPUs (AMD EPYC, Intel Xeon).", "searches for saddles and their ends with a learned potential, and not DFT (94 atoms): 17 s on one shared H100.", "rev-vdW-DF2 force constants of an adsorbate by finite differences in our DFT code, 2 runs (94 atoms): 534 to 788 s each on 16 vCPUs (AMD EPYC)."]}